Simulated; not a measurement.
{"formula": "HfZrO4", "space_group": "P-1", "property": "a dopant's or impurity's charge states, levels and formation energy", "of": {"defect": "interstitial Cr"}, "series": ["Guests between the atoms in HfZrO4 (P-1)", "Cr between the atoms in different crystals"], "results": {"r²SCAN": {"method": {"name": "r²SCAN supercell at one k-point, searched from several starting structures in PBEsol, corrected for its size, and set against HSE06's band edges", "program": "VASP 6.6.1 for the supercells and the alignment of the band edges, and our DFT code for the host's permittivities, gap in HSE06 and competing phases, with our own scripts for the search, the relaxations and the size correction", "known_error": "As it's run here, against 10 measured levels of interstitials (all in Si or Ge), this method was 0.08 eV off on average, or 7% of the gap (18% at worst), where guessing mid-gap is 27% off. Any that it didn't find in the gap (2) count as at its edge. That passed our mark. The tests of the method as it's run here weren't blind: the calculation, and our rules for which values count, were refined after results on those cases had been seen, though nothing was fitted to them. Formation energies were checked only for 8 interstitial 3d metals in Si, and were 0.43 eV (16%) from measured ones on average, and mostly too low.", "formation_energies": "They are VASP's, all lowered by 0.05 eV, which is our DFT code's difference from it on single points at a charge of +2, each with its own elements. That is because VASP's PAW files here are lighter. At a charge of +5 the shifted energy still lies about 0.12 eV above our DFT code's."}, "values": {"host_band_gap_in_HSE06_eV": 5.38, "stable_charges": [5, 4, 3, 2, 1, 0, -1, -3], "further_charges_may_be_stable": true, "transition_levels": [{"charges": "+5/+4", "above_valence_band_eV": 0.35, "below_conduction_band_eV": 5.03}, {"charges": "+4/+3", "above_valence_band_eV": 0.96, "below_conduction_band_eV": 4.42}, {"charges": "+3/+2", "above_valence_band_eV": 2.34, "below_conduction_band_eV": 3.04}, {"charges": "+2/+1", "above_valence_band_eV": 3.47, "below_conduction_band_eV": 1.9}, {"charges": "+1/0", "above_valence_band_eV": 4.81, "below_conduction_band_eV": 0.57}, {"charges": "0/-1", "above_valence_band_eV": 4.91, "below_conduction_band_eV": 0.47}, {"charges": "-1/-3", "above_valence_band_eV": 5.31, "below_conduction_band_eV": 0.07}], "formation_energy_with_fermi_level_at_valence_band_top_eV": {"+6": -7.81, "+5": -8.03, "+4": -7.68, "+3": -6.73, "+2": -4.39, "+1": -0.91, "0": 3.9, "-1": 8.8, "-2": 14.15, "-3": 19.42, "-4": 25.03}, "formation_energy_with_fermi_level_in_mid_gap_eV": 0.99, "growth_for_these_energies": {"favours_the_defect": "most", "chemical_potentials_from_elements_at_0_K_eV": {"Cr": 0.0}, "in_equilibrium_with": ["elemental Cr"]}, "unpaired_electrons": {"+5": 1, "+4": 2, "+3": 3, "+2": 4, "+1": 3, "0": null, "-1": null, "-3": 1}, "capture_of_a_carrier": {"charge_before": 3, "captures": "electron", "zero_phonon_line_eV": 3.04, "relaxation_energy_eV": 1.41, "mean_phonon_energy_meV": 52, "huang_rhys_factor": 26.9, "classical_barrier_to_nonradiative_capture_eV": 0.47, "emission_peak_if_radiative_eV": 1.63, "emission_width_at_300_K_eV": 0.73}}, "bader_charges": {"method": "Bader's partition of r²SCAN's density in our DFT code, on VASP's structures and spins, in units of e. They are usually much smaller than formal charges.", "by_the_cell's_charge": {"+5": {"guest": 2.08, "nearest_neighbours": [{"element": "O", "count": 5, "mean_charge": -1.16, "in_the_perfect_crystal": -1.34}]}, "+4": {"guest": 1.93, "nearest_neighbours": [{"element": "O", "count": 5, "mean_charge": -1.24, "in_the_perfect_crystal": -1.34}]}, "+3": {"guest": 1.74, "nearest_neighbours": [{"element": "O", "count": 5, "mean_charge": -1.31, "in_the_perfect_crystal": -1.34}]}, "+2": {"guest": 1.38, "nearest_neighbours": [{"element": "O", "count": 4, "mean_charge": -1.34, "in_the_perfect_crystal": -1.33}]}, "+1": {"guest": 1.11, "nearest_neighbours": [{"element": "O", "count": 4, "mean_charge": -1.34, "in_the_perfect_crystal": -1.33}]}, "0": {"guest": 0.88, "nearest_neighbours": [{"element": "O", "count": 4, "mean_charge": -1.35, "in_the_perfect_crystal": -1.33}]}, "−1": {"guest": 0.82, "nearest_neighbours": [{"element": "O", "count": 4, "mean_charge": -1.36, "in_the_perfect_crystal": -1.33}]}, "−3": {"guest": 0.27, "nearest_neighbours": [{"element": "O", "count": 4, "mean_charge": -1.37, "in_the_perfect_crystal": -1.35}]}}}, "second_code": {"method": "Our DFT code repeated the stable states in r²SCAN as single points on VASP's structures and spins, with its own PAW files and its own energies of the elements. It then searched each for a lower electronic state, with the spin free and the atoms held. The structures, the band edges, any change in a larger supercell and any hydrogen-like estimate are taken from the first calculation, so those aren't checked.", "levels_above_valence_band": {"(+5/+4)": {"VASP_eV": 0.35, "dft_eV": 0.39, "difference_as_percent_of_the_gap": 0.7}, "(+4/+3)": {"VASP_eV": 0.96, "dft_eV": 1.0, "difference_as_percent_of_the_gap": 0.7}, "(+3/+2)": {"VASP_eV": 2.34, "dft_eV": 2.38, "difference_as_percent_of_the_gap": 0.8}, "(+2/+1)": {"VASP_eV": 3.47, "dft_eV": 3.49, "difference_as_percent_of_the_gap": 0.4}, "(+1/0)": {"VASP_eV": 4.81, "dft_eV": 4.84, "difference_as_percent_of_the_gap": 0.5}, "(0/−1)": {"VASP_eV": 4.91, "dft_eV": 4.94, "difference_as_percent_of_the_gap": 0.6}, "(−1/−3)": {"VASP_eV": 5.31, "dft_eV": 5.33, "difference_as_percent_of_the_gap": 0.3}}, "formation_energy_from_the_elements_in_mid_gap": {"VASP_eV": 1.04, "dft_eV": 0.99, "difference_as_percent": -4.7}, "search_by_charge": {"+5": "It found no state more than 0.05 eV lower.", "+4": "It found no state more than 0.05 eV lower.", "+3": "It found no state more than 0.05 eV lower.", "+2": "It found no state more than 0.05 eV lower.", "+1": "It found no state more than 0.05 eV lower.", "0": "It found no state more than 0.05 eV lower.", "−1": "It found no state more than 0.05 eV lower.", "−3": "It found no state more than 0.05 eV lower."}}}, "HSE06": {"method": {"name": "HSE06 supercell at one k-point, with the atoms relaxed from where r²SCAN left them after a search in PBEsol, and also from where the other hybrid did, and corrected for its size", "program": "Our DFT code, after the semilocal runs in VASP 6.6.1, with our own scripts for the search, the relaxations and the size correction", "known_error": "As it's run here, against 9 measured levels of interstitials (all in Si or Ge), this method was 0.13 eV off on average, or 12% of the gap (28% at worst), where guessing mid-gap is 26% off. Any that it didn't find in the gap (2) count as at its edge. That missed our pass mark, since it lacked over a fifth of the levels. It gave no value for 1 more. The tests of the method as it's run here weren't blind: the calculation, and our rules for which values count, were refined after results on those cases had been seen, though nothing was fitted to them."}, "values": {"host_band_gap_eV": 5.45, "stable_charges": [4, 3, 2, 1, 0, -1], "transition_levels": [{"charges": "+4/+3", "above_valence_band_eV": 0.67, "below_conduction_band_eV": 4.78}, {"charges": "+3/+2", "above_valence_band_eV": 2.15, "below_conduction_band_eV": 3.3}, {"charges": "+2/+1", "above_valence_band_eV": 3.74, "below_conduction_band_eV": 1.71}, {"charges": "+1/0", "above_valence_band_eV": 5.0, "below_conduction_band_eV": 0.45}, {"charges": "0/-1", "above_valence_band_eV": 5.12, "below_conduction_band_eV": 0.33}], "capture_of_a_carrier": {"charge_before": 3, "captures": "electron", "zero_phonon_line_eV": 3.3, "relaxation_energy_eV": 1.55, "mean_phonon_energy_meV": 57, "huang_rhys_factor": 27.5, "classical_barrier_to_nonradiative_capture_eV": 0.49, "emission_peak_if_radiative_eV": 1.74, "emission_width_at_300_K_eV": 0.78}}}, "DD-RSH-CAM": {"method": {"name": "DD-RSH-CAM supercell at one k-point, with the atoms relaxed from where r²SCAN left them after a search in PBEsol, and also from where the other hybrid did, and corrected for its size", "program": "Our DFT code, after the semilocal runs in VASP 6.6.1, with our own scripts for the search, the relaxations and the size correction", "known_error": "As it's run here, against 9 measured levels of interstitials (all in Si or Ge), this method was 0.23 eV off on average, or 20% of the gap (54% at worst), and mostly too high, where guessing mid-gap is 26% off. Any that it didn't find in the gap (2) count as at its edge. That missed our pass mark, since it lacked over a fifth of the levels. It gave no value for 1 more. The tests of the method as it's run here weren't blind: the calculation, and our rules for which values count, were refined after results on those cases had been seen, though nothing was fitted to them."}, "values": {"host_band_gap_eV": 6.53, "stable_charges": [4, 3, 2, 1, 0, -1, -3], "further_charges_may_be_stable": true, "transition_levels": [{"charges": "+4/+3", "above_valence_band_eV": 0.76, "below_conduction_band_eV": 5.77}, {"charges": "+3/+2", "above_valence_band_eV": 2.74, "below_conduction_band_eV": 3.79}, {"charges": "+2/+1", "above_valence_band_eV": 4.8, "below_conduction_band_eV": 1.72}, {"charges": "+1/0", "above_valence_band_eV": 5.6, "below_conduction_band_eV": 0.93}, {"charges": "0/-1", "above_valence_band_eV": 6.09, "below_conduction_band_eV": 0.44}, {"charges": "-1/-3", "above_valence_band_eV": 6.52, "below_conduction_band_eV": 0.0}], "capture_of_a_carrier": {"charge_before": 3, "captures": "electron", "zero_phonon_line_eV": 3.79, "relaxation_energy_eV": 1.71, "mean_phonon_energy_meV": 61, "huang_rhys_factor": 28.3, "classical_barrier_to_nonradiative_capture_eV": 0.63, "emission_peak_if_radiative_eV": 2.08, "emission_width_at_300_K_eV": 0.83}}}}, "agreement": "The functionals r²SCAN, HSE06 and DD-RSH-CAM agree that this defect can turn positive (a donor level) or negative (an acceptor level), but not on its charges: in r²SCAN it is stable at a charge of +5, +4, +3, +2, +1, 0, −1 and −3; in HSE06 at +4, +3, +2, +1, 0 and −1; in DD-RSH-CAM at +4, +3, +2, +1, 0, −1 and −3. A level counts here however deep it is, and needn't dope the crystal. Further charges may be stable in r²SCAN and DD-RSH-CAM. Of the levels that can be compared, (+2/+1) differs most: r²SCAN, HSE06 and DD-RSH-CAM put it 64%, 69% and 74% of the way up their gaps, and differ by 10% of the gap. These results aren't independent: the hybrids start from r²SCAN's structures and spins, or from each other's, and try no other charge, and r²SCAN takes HSE06's band edges.", "formation_energy_from_the_elements_in_mid_gap": {"about": "The guest comes from its element at 0 K, and any atom that it replaces returns to its own, so no compound limits their chemical potentials. The Fermi level is in the middle of HSE06's gap, and each method has its own lowest charge there. The elements have r²SCAN's structures and magnetic orders in each method, but for weak moments and moves worth under 0.05 eV, and any change that r²SCAN found in a larger supercell is added in each. Unless it's noted otherwise, the r²SCAN and rev-vdW-DF2 values are VASP's, shifted by our DFT code's difference from it on single points in r²SCAN. The HSE06 value comes from the same code and supercells as its levels, with no dispersion forces. The rev-vdW-DF2 value comes from single points in VASP on r²SCAN's structures and spins, at each charge within 0.5 eV of the lowest in r²SCAN. HSE06's and rev-vdW-DF2's formation energies haven't been checked against measurements. HSE06's value rests on elemental Cr, and a hybrid is poorly suited to a magnetic metal.", "r²SCAN": {"program": "VASP, shifted towards our DFT code", "charge": 2, "energy_eV": 0.99}, "HSE06": {"program": "our DFT code", "charge": 2, "energy_eV": 0.65, "by_charge_with_fermi_level_at_valence_band_top_eV": {"+4": -7.62, "+3": -6.95, "+2": -4.8, "+1": -1.06, "0": 3.94, "−1": 9.06}}, "rev-vdW-DF2": {"program": "VASP, shifted towards our DFT code", "charge": 2, "energy_eV": 1.62}, "agreement": {"on_the_sign": "they agree", "spread_eV": 0.97, "spread_as_percent_of_the_mean_size": 89}}, "explaining_quantities": {"about": "These are for the first supercell, and the charges that came out stable, except those whose energy is only an estimate. Each functional relaxes from the last one's structure, and stops once it's predicted to gain under 8 meV more (16 in r²SCAN, after its first step), so distances may be a few hundredths of an Å off its own minimum, or still the last one's. One k-point can split bonds that should be equal, by as much as 6% for a soft centre in a narrow gap, and so a splitting of that size doesn't show a real distortion. A guest's move off its site may be false too. Orbitals are Kohn–Sham ones at the supercell's one k-point, which misses the band edges, and count from that functional's own valence-band top with no correction for the cell's charge, so they aren't transition levels. The nearest atoms needn't all be bonded.", "host_band_edges_on_r²SCAN's_structure_with_the_mean_potentials_aligned": {"r²SCAN": {"valence_band_top_eV": 0.0, "conduction_band_bottom_eV": 4.29}, "HSE06": {"valence_band_top_eV": -0.7, "conduction_band_bottom_eV": 4.68}}, "host_static_permittivity_in_r²SCAN_principal_values": [15.5, 19.6, 21.4], "r²SCAN": {"moments_and_shares": "within VASP's atomic spheres", "by_charge": {"+5": {"nearest_atoms_Å": {"O": [1.74, 1.74, 1.8, 1.82, 1.91]}, "largest_move_of_a_host_atom_Å": 0.58, "the_cell's_moment_μB": 1, "moment_on_the_guest_μB": 0.97, "highest_filled_orbital": {"eV": -0.19, "percent_on_the_guest": 8}, "lowest_empty_orbital": {"eV": 0.67, "percent_on_the_guest": 67}}, "+4": {"nearest_atoms_Å": {"O": [1.81, 1.81, 1.85, 1.86, 1.95]}, "largest_move_of_a_host_atom_Å": 0.51, "the_cell's_moment_μB": 2, "moment_on_the_guest_μB": 1.76, "highest_filled_orbital": {"eV": 0.28, "percent_on_the_guest": 60}, "lowest_empty_orbital": {"eV": 1.21, "percent_on_the_guest": 70}}, "+3": {"nearest_atoms_Å": {"O": [1.91, 1.91, 1.92, 1.93, 2.02]}, "largest_move_of_a_host_atom_Å": 0.46, "the_cell's_moment_μB": 3, "moment_on_the_guest_μB": 2.5, "highest_filled_orbital": {"eV": 0.78, "percent_on_the_guest": 69}, "lowest_empty_orbital": {"eV": 2.79, "percent_on_the_guest": 72}}, "+2": {"nearest_atoms_Å": {"O": [1.93, 1.94, 1.96, 1.97]}, "largest_move_of_a_host_atom_Å": 0.32, "the_cell's_moment_μB": 4, "moment_on_the_guest_μB": 3.13, "highest_filled_orbital": {"eV": 1.77, "percent_on_the_guest": 79}, "lowest_empty_orbital": {"eV": 3.61, "percent_on_the_guest": 43}}, "+1": {"nearest_atoms_Å": {"O": [1.96, 1.96, 1.98, 1.98]}, "largest_move_of_a_host_atom_Å": 0.23, "the_cell's_moment_μB": 3, "moment_on_the_guest_μB": 2.54, "highest_filled_orbital": {"eV": 2.69, "percent_on_the_guest": 48}, "lowest_empty_orbital": {"eV": 4.35, "percent_on_the_guest": 6}}, "0": {"is_settled": false, "nearest_atoms_Å": {"O": [2.0, 2.0, 2.01, 2.02], "Zr": [2.46, 2.46]}, "largest_move_of_a_host_atom_Å": 0.2, "the_cell's_moment_μB": 2, "moment_on_the_guest_μB": 2.08, "highest_filled_orbital": {"eV": 3.84, "percent_on_the_guest": 40}, "lowest_empty_orbital": {"eV": 4.31, "percent_on_the_guest": 1}}, "-1": {"is_settled": false, "nearest_atoms_Å": {"O": [2.0, 2.0, 2.01, 2.02], "Zr": [2.47, 2.47]}, "largest_move_of_a_host_atom_Å": 0.22, "the_cell's_moment_μB": 1, "moment_on_the_guest_μB": 2.16, "highest_filled_orbital": {"eV": 3.94, "percent_on_the_guest": 2}, "lowest_empty_orbital": {"eV": 4.38, "percent_on_the_guest": 1}}, "-3": {"nearest_atoms_Å": {"O": [1.97, 2.04, 2.07, 2.11]}, "largest_move_of_a_host_atom_Å": 0.34, "the_cell's_moment_μB": 1, "moment_on_the_guest_μB": 0.94, "highest_filled_orbital": {"eV": 3.7, "percent_on_the_guest": 40}, "lowest_empty_orbital": {"eV": 4.5, "percent_on_the_guest": 1}}}}, "HSE06": {"moments_and_shares": "Hirshfeld's and Voronoi's, in our DFT code", "by_charge": {"+4": {"nearest_atoms_Å": {"O": [1.79, 1.79, 1.82, 1.83, 1.94]}, "largest_move_of_a_host_atom_Å": 0.53, "the_cell's_moment_μB": 2, "moment_on_the_guest_μB": 1.77, "highest_filled_orbital": {"eV": -0.17, "percent_on_the_guest": 8}, "lowest_empty_orbital": {"eV": 2.71, "percent_on_the_guest": 65}}, "+3": {"nearest_atoms_Å": {"O": [1.9, 1.9, 1.91, 1.92, 2.02]}, "largest_move_of_a_host_atom_Å": 0.47, "the_cell's_moment_μB": 3, "moment_on_the_guest_μB": 2.6, "highest_filled_orbital": {"eV": 0.24, "percent_on_the_guest": 49}, "lowest_empty_orbital": {"eV": 4.16, "percent_on_the_guest": 64}}, "+2": {"nearest_atoms_Å": {"O": [1.93, 1.94, 1.96, 1.96]}, "largest_move_of_a_host_atom_Å": 0.33, "the_cell's_moment_μB": 4, "moment_on_the_guest_μB": 3.35, "highest_filled_orbital": {"eV": 1.37, "percent_on_the_guest": 71}, "lowest_empty_orbital": {"eV": 4.96, "percent_on_the_guest": 32}}, "+1": {"nearest_atoms_Å": {"O": [1.97, 1.97, 1.97, 1.97]}, "largest_move_of_a_host_atom_Å": 0.23, "the_cell's_moment_μB": 3, "moment_on_the_guest_μB": 2.74, "highest_filled_orbital": {"eV": 3.24, "percent_on_the_guest": 47}, "lowest_empty_orbital": {"eV": 5.45, "percent_on_the_guest": 4}}, "0": {"nearest_atoms_Å": {"O": [1.98, 1.99, 1.99, 2.01], "Zr": [2.47]}, "largest_move_of_a_host_atom_Å": 0.24, "the_cell's_moment_μB": 2, "moment_on_the_guest_μB": 2.56, "highest_filled_orbital": {"eV": 4.36, "percent_on_the_guest": 18}, "lowest_empty_orbital": {"eV": 5.54, "percent_on_the_guest": 6}}, "-1": {"nearest_atoms_Å": {"O": [2.0, 2.0, 2.02, 2.02], "Zr": [2.47, 2.47]}, "largest_move_of_a_host_atom_Å": 0.22, "the_cell's_moment_μB": 1, "moment_on_the_guest_μB": 2.34, "highest_filled_orbital": {"eV": 4.47, "percent_on_the_guest": 8}, "lowest_empty_orbital": {"eV": 5.46, "percent_on_the_guest": 6}}}}, "DD-RSH-CAM": {"moments_and_shares": "Hirshfeld's and Voronoi's, in our DFT code", "by_charge": {"+4": {"nearest_atoms_Å": {"O": [1.78, 1.78, 1.78, 1.82, 1.97]}, "largest_move_of_a_host_atom_Å": 0.56, "the_cell's_moment_μB": 2, "moment_on_the_guest_μB": 1.86, "highest_filled_orbital": {"eV": -0.19, "percent_on_the_guest": 0}, "lowest_empty_orbital": {"eV": 4.13, "percent_on_the_guest": 65}}, "+3": {"nearest_atoms_Å": {"O": [1.89, 1.89, 1.9, 1.91, 2.02]}, "largest_move_of_a_host_atom_Å": 0.49, "the_cell's_moment_μB": 3, "moment_on_the_guest_μB": 2.67, "highest_filled_orbital": {"eV": -0.15, "percent_on_the_guest": 3}, "lowest_empty_orbital": {"eV": 5.67, "percent_on_the_guest": 58}}, "+2": {"nearest_atoms_Å": {"O": [1.94, 1.94, 1.96, 1.96]}, "largest_move_of_a_host_atom_Å": 0.33, "the_cell's_moment_μB": 4, "moment_on_the_guest_μB": 3.45, "highest_filled_orbital": {"eV": 0.91, "percent_on_the_guest": 66}, "lowest_empty_orbital": {"eV": 6.26, "percent_on_the_guest": 22}}, "+1": {"nearest_atoms_Å": {"O": [1.97, 1.97, 1.97, 1.97]}, "largest_move_of_a_host_atom_Å": 0.24, "the_cell's_moment_μB": 3, "moment_on_the_guest_μB": 2.98, "highest_filled_orbital": {"eV": 4.06, "percent_on_the_guest": 37}, "lowest_empty_orbital": {"eV": 6.43, "percent_on_the_guest": 5}}, "0": {"nearest_atoms_Å": {"O": [1.97, 1.97, 1.97, 1.97]}, "largest_move_of_a_host_atom_Å": 0.27, "the_cell's_moment_μB": 2, "moment_on_the_guest_μB": 3.08, "highest_filled_orbital": {"eV": 4.9, "percent_on_the_guest": 6}, "lowest_empty_orbital": {"eV": 6.66, "percent_on_the_guest": 3}}, "-1": {"nearest_atoms_Å": {"O": [1.97, 1.98, 1.99, 2.01]}, "largest_move_of_a_host_atom_Å": 0.28, "the_cell's_moment_μB": 1, "moment_on_the_guest_μB": 2.91, "highest_filled_orbital": {"eV": 5.09, "percent_on_the_guest": 12}, "lowest_empty_orbital": {"eV": 6.69, "percent_on_the_guest": 3}}, "-3": {"nearest_atoms_Å": {"O": [1.94, 2.02, 2.03, 2.27]}, "largest_move_of_a_host_atom_Å": 0.29, "the_cell's_moment_μB": 1, "moment_on_the_guest_μB": 3.1, "highest_filled_orbital": {"eV": 5.09, "percent_on_the_guest": 17}, "lowest_empty_orbital": {"eV": 6.74, "percent_on_the_guest": 2}}}}}, "structure": {"host": {"relaxed_in": "r²SCAN", "relaxed_by": "our DFT code", "cell": {"a": 5.133, "b": 5.204, "c": 5.312, "alpha": 89.89, "beta": 80.57, "gamma": 89.85}, "sites": [["Hf", "2i", 0.2229, 0.4587, 0.2084], ["Zr", "2i", 0.2246, 0.0427, 0.7095], ["O", "2i", 0.0505, 0.7554, 0.9784], ["O", "2i", 0.052, 0.7403, 0.4782], ["O", "2i", 0.4289, 0.167, 0.3435], ["O", "2i", 0.4318, 0.3345, 0.8447]], "starting_structure": "an ordered model of a disordered alloy, made by putting other elements into a structure from the Materials Project or the Crystallography Open Database and relaxing it with the learned potential PET-OMat"}, "defect_in_r²SCAN": {"supercell_vectors_Å": [[-6.006, 5.199, -5.218], [-6.042, -5.209, -5.214], [-3.35, 0.023, 10.493]], "the_16_nearest_atoms_from_the_guest_by_charge_Å": {"+5": [["O", -0.4, -0.51, 1.61], ["O", -0.15, 0.88, -1.5], ["O", 1.63, -0.77, 0.03], ["O", -0.75, -1.46, -0.78], ["O", 0.35, 1.69, 0.81], ["Hf", 1.84, 0.52, 1.82], ["Hf", -2.25, -0.07, -1.61], ["O", -2.45, 1.32, -0.05], ["Zr", -1.58, -2.37, 1.18], ["Zr", 1.17, 2.69, -1.04], ["O", 2.74, 1.47, 0.0], ["Zr", 1.06, -2.72, -1.13], ["O", 1.65, -1.19, -2.5], ["O", -3.08, -1.13, 0.13], ["O", 0.25, -3.2, 0.87], ["Zr", -1.47, 2.97, 1.17]], "+4": [["O", -0.34, -0.55, 1.69], ["O", -0.19, 0.92, -1.55], ["O", -0.77, -1.49, -0.78], ["O", 1.67, -0.82, 0.06], ["O", 0.33, 1.73, 0.83], ["Hf", 1.75, 0.49, 1.83], ["Hf", -2.2, -0.06, -1.61], ["O", -2.46, 1.32, -0.04], ["Zr", -1.57, -2.34, 1.19], ["Zr", 1.12, 2.66, -1.04], ["O", 2.7, 1.46, 0.0], ["Zr", 1.03, -2.72, -1.1], ["O", 1.64, -1.18, -2.49], ["O", -3.09, -1.12, 0.15], ["O", 0.24, -3.24, 0.87], ["Zr", -1.47, 2.97, 1.17]], "+3": [["O", -0.08, 0.86, -1.7], ["O", -0.71, -1.58, -0.81], ["O", -0.18, -0.72, 1.77], ["O", 0.42, 1.69, 0.82], ["O", 1.8, -0.92, 0.05], ["Hf", 1.8, 0.35, 1.8], ["O", -2.29, 1.21, -0.07], ["Hf", -2.07, -0.15, -1.68], ["Zr", 1.19, 2.55, -1.09], ["Zr", -1.45, -2.39, 1.16], ["O", 2.76, 1.38, -0.05], ["Zr", 1.1, -2.76, -1.12], ["O", -3.0, -1.19, 0.12], ["O", 1.72, -1.26, -2.53], ["Zr", -1.38, 2.9, 1.15], ["O", 0.31, -3.36, 0.82]], "+2": [["O", -0.68, -1.62, -0.8], ["O", -0.12, 0.91, -1.71], ["O", -0.11, -0.76, 1.81], ["O", 0.4, 1.73, 0.86], ["O", 2.15, -1.11, 0.19], ["Hf", 1.8, 0.33, 1.78], ["Hf", -2.04, -0.1, -1.61], ["O", -2.47, 1.33, -0.08], ["Zr", -1.42, -2.36, 1.18], ["Zr", 1.18, 2.54, -1.06], ["O", 2.74, 1.36, -0.02], ["Zr", 1.13, -2.77, -1.07], ["O", -2.98, -1.16, 0.15], ["O", 1.73, -1.23, -2.45], ["Zr", -1.37, 2.92, 1.17], ["O", 0.34, -3.37, 0.85]], "+1": [["O", 0.03, -0.87, -1.76], ["O", -0.04, 0.87, 1.76], ["O", 0.48, -1.73, 0.83], ["O", -0.49, 1.73, -0.82], ["Zr", 1.85, -0.2, 1.65], ["Zr", -1.86, 0.2, -1.65], ["O", 2.37, 1.3, 0.12], ["O", -2.38, -1.3, -0.11], ["Hf", 1.28, -2.45, -1.1], ["Hf", -1.29, 2.45, 1.1], ["O", 2.83, -1.3, -0.1], ["O", -2.84, 1.29, 0.1], ["Hf", 1.27, 2.83, -1.1], ["Hf", -1.28, -2.83, 1.1], ["O", 1.85, 1.34, -2.5], ["O", -1.86, -1.34, 2.5]], "0, not settled": [["O", -0.49, 1.75, -0.84], ["O", 0.48, -1.75, 0.84], ["O", -0.03, -0.92, -1.79], ["O", 0.02, 0.91, 1.8], ["Zr", 1.84, -0.2, 1.63], ["Zr", -1.85, 0.19, -1.62], ["O", 2.37, 1.32, 0.12], ["O", -2.39, -1.33, -0.12], ["Hf", 1.27, -2.39, -1.07], ["Hf", -1.28, 2.39, 1.07], ["O", 2.9, -1.32, -0.08], ["O", -2.91, 1.31, 0.09], ["Hf", 1.27, 2.84, -1.1], ["Hf", -1.29, -2.84, 1.1], ["O", 1.84, 1.34, -2.5], ["O", -1.86, -1.35, 2.5]], "-1, not settled": [["O", -0.49, 1.75, -0.84], ["O", 0.46, -1.76, 0.85], ["O", -0.06, -0.92, -1.79], ["O", 0.04, 0.91, 1.8], ["Zr", 1.85, -0.2, 1.62], ["Zr", -1.87, 0.19, -1.6], ["O", 2.4, 1.35, 0.14], ["O", -2.43, -1.37, -0.13], ["Hf", 1.27, -2.36, -1.05], ["Hf", -1.29, 2.36, 1.06], ["O", 2.95, -1.34, -0.06], ["O", -2.97, 1.33, 0.08], ["Hf", 1.27, 2.84, -1.09], ["Hf", -1.29, -2.84, 1.1], ["O", 1.82, 1.35, -2.5], ["O", -1.84, -1.36, 2.51]], "-3": [["O", 0.91, 1.54, 0.82], ["O", 1.32, -1.54, -0.15], ["O", -1.46, -0.94, -1.11], ["O", -1.06, -1.09, 1.47], ["Zr", 2.47, 0.2, 0.47], ["Zr", 0.01, 0.61, 2.51], ["Hf", -0.48, -2.58, 0.05], ["Zr", -2.59, 0.24, 0.49], ["Zr", -0.86, 0.65, -2.51], ["Hf", -0.5, 2.69, -0.09], ["O", -1.71, 1.82, 1.72], ["O", 0.86, -0.51, -2.87], ["O", -2.25, 1.76, -1.04], ["O", 1.84, -0.37, 2.44], ["O", 0.24, 2.35, -2.04], ["Hf", 2.0, -2.01, -2.15]]}}}, "notes": {"on all the methods": ["Charges from +6 to −4 were calculated, in a supercell of 72 atoms whose images lie 9.5 Å apart. There, at one mean-value k-point, away from Γ, VASP relaxed 271 defect structures with PBEsol, and then, with r²SCAN, the best at each charge that the defect held. A relaxation stops, often at its first step in the second functional, once it is predicted to gain under 4 meV more in the first or 8 meV in the second (16 after its first step), and that gain is counted. One that runs out of steps may have up to 50 meV left. The size correction (after Kumagai and Oba) uses a static permittivity of 16 to 21 by axis. Of the structures in PBEsol, 132 began from random places, at charges of +6, +5, +4, +3, +2, +1, 0, −1, −2, −3 and −4, and ten of these came to no usable end. Where PBEsol left other forms near the best there, the lowest few were relaxed in r²SCAN too. Last, eleven in PBEsol began from the best structure of a nearby charge. That stage, with its finds carried to nearby charges, lowered the first supercell's own state by 0.22 eV at +1, 0.13 eV at 0 and 0.20 eV at −1.", "With r²SCAN, VASP also ran the states that are stable or nearly so in a larger supercell, of 144 atoms whose images lie 12.4 Å apart, but not every run there finished and came to rest. So they all keep the first cell's energies.", "Only its likeliest places and some random ones were calculated, so a lower one may have been missed.", "A guest that takes a host atom's site, and leaves that atom between the others, can count as this defect too, but the search often misses such forms. The values aren't compared with those of the two as separate defects, which may cost less.", "Only the nearest neighbours are listed, so longer bonds may be left out.", "Every value leaves out spin–orbit coupling, which in r²SCAN hardly changes the host's gap.", "The host was relaxed with its symmetry kept. On a coarser k-mesh that both codes took, VASP's gap with the supercell's PAW files differs from our DFT code's in HSE06 by −0.027 eV (−0.5%), and in DD-RSH-CAM by −0.047 eV (−0.7%). The conduction-band bottom is set by our DFT code's gap, so depths below it from VASP's cells would change by as much against VASP's own.", "DD-RSH-CAM's share of exact exchange comes from the electronic permittivity in r²SCAN, and wasn't made self-consistent. Fitted to the screening in the random-phase approximation on r²SCAN's bands, its inverse range is 1.49 Å⁻¹.", "The search can still miss a lower structure. In 91 settled defects of a random sample, twelve further random starting structures at each charge that they held lowered the least energy at some Fermi level by over 0.1 eV in 11, in r²SCAN's first supercell. The median of those falls was 0.4 eV (17% of the gap), and the largest 1.9 eV. Counting unstable charges too, 27 of 424 states fell by over 0.1 eV. This record's values include no such further random structures.", "At a charge of +1, 0 and −1, the stage with random starts replaced the search's earlier state, for a gain of under 0.5 eV. That earlier state didn't go on to any larger supercell or hybrid, where it could be the lower. ", "To scale any error here, 0.1 eV is 1.9% of this crystal's gap in HSE06. The tests and other runs of ours that the methods' notes cite mostly used earlier builds of the programs."], "on r²SCAN": ["Aligned by the mean electrostatic potential, HSE06's valence-band top lies 0.70 eV below r²SCAN's, and its conduction-band bottom 0.39 eV above r²SCAN's, whose gap is 4.29 eV with the supercell's settings. Unless it is said below, a deep level stays put while those edges move, so its depth changes by that edge's shift.", "The level (−1/−3) takes more than one electron at once, but there the charge −2 lies 0.03 eV higher, so near that a negative U isn't shown.", "At a charge of +4, with two unpaired electrons and 90% of the atoms' spin on one Cr, it has 5 O at 1.81 to 1.95 Å. At a charge of +3, with three unpaired electrons and 92% of the atoms' spin on one Cr, it has 5 O at 1.91 to 2.02 Å. At a charge of +5, with one unpaired electron and 76% of the atoms' spin on one Cr, it has 5 O at 1.74 to 1.91 Å. At a charge of +2, with four unpaired electrons and 90% of the atoms' spin on one Cr, it has 4 O at 1.93 to 1.97 Å. At a charge of +1, with three unpaired electrons and 89% of the atoms' spin on one Cr, it has 4 O at 1.97 Å.", "At a charge of −4 it or the atoms near it can rearrange, but the best such structure that was found misses being stable by 0.23 eV where it comes nearest: it has 4 O at 1.98 to 2.10 Å.", "At a charge of +3 the defect can capture an electron from the conduction-band bottom, which frees 3.04 eV. The atoms then move, by 2.8 amu^½ Å in mass-weighted distance, and give 1.41 eV to phonons, so the emission peaks at 1.63 eV. Of that relaxation, 0.29 eV is the correction for the cell's size, mostly for the ions' polarisation beyond it. The motion and its forces are only those within the cell. By the forces that set off that motion, the phonons' mean energy is 52 meV, and so the Huang–Rhys factor is 27. That makes the band 0.64 eV wide at half its height in the cold, and 0.73 eV at 300 K. The two states' parabolas cross 0.47 eV up, which is the classical barrier to capture without light. Any error in HSE06's gap passes into these energies. Stiff modes rule the phonons' mean energy, so the Huang–Rhys factor is a lower bound. This isn't the light of a transition within Cr's own d or f shells, which wasn't calculated. The electron is taken from its band's edge, though by this method it first traps itself in this crystal, by 0.17 eV, which would lower the zero-phonon line by as much. In our tests of an earlier version of this method in GaN, emission peaks were 0.15 to 0.9 eV too low, or 4 to 26% of its gap.", "Where Cr has a partly filled d or f shell, its levels are less sure, since r²SCAN misplaces such a shell. The spin isn't settled, since with four unpaired electrons the charge of 0 lies only about 0.11 eV higher than with two; and with three unpaired electrons the charge of −1 lies only about 0.10 eV higher than with one. That near the conduction-band bottom, and at so high a charge, (−1/−3) may not lie in the gap at all, given the error of the correction for the cell's size. At a charge of +5 the correction for the cell's size is 3.7 eV. It takes the charge as a point, and hasn't been tested here at so high a charge, so what rests on that state is less sure than usual.", "With the Fermi level less than 2.24 eV above the valence-band top its energy is below zero, so it would form until it had pushed the Fermi level back.", "At a charge of +6, where it isn't stable, the last carriers may be the band's own, which only so small a cell holds near the defect. The size correction reaches 5.0 eV, so the energy at a charge of +6, +5, +4 and +3 is less sure. The level (+5/+4) lies inside r²SCAN's own valence band, and would leave the gap if it moved with that edge to HSE06's. The level (−1/−3) lies inside r²SCAN's own conduction band, and would leave the gap if it moved with that edge to HSE06's. By this method, the last hole at a charge of +5 is bound hardly more deeply, if at all, than one that traps itself in the perfect crystal, which gains 0.35 eV with its self-interaction avoided. So it may belong or pass to the host, and that charge may not be stable. By this method, the last electron at a charge of −3 is bound hardly more deeply, if at all, than one that traps itself in the perfect crystal, which gains 0.17 eV with its self-interaction avoided. So it may belong or pass to the host, and that charge may not be stable. The charge 0 is stable by only 0.05 eV, which is within this method's error, so it may not be stable at all. Its structure at a charge of 0, −1 and −3 isn't described here, and may differ by bonds that are broken or made. HSE06 often makes so wide a gap too narrow, by a few tenths of an eV or, in the widest, by over 2 eV, so levels may lie further from one edge or both than is given, and one just inside the true gap may be missed. The edges' error also passes into the formation energies of charged states, and of those with a shallow or localised carrier.", "The chemical potentials rest on energies at 0 K in r²SCAN, by our DFT code, of the elements, the host and any competing phases, each relaxed within its symmetry and searched for lower magnetic states in small cells. Those phases were picked from lists of known and predicted crystals by earlier calculations and learned potentials' estimates, so one may have been missed. Unmeasured cells that seem to be only the host with a little of the guest weren't counted."], "on HSE06": ["Our DFT code then relaxed the perfect cell and 15 of the defect's structures in HSE06, on the same lattice. The perfect cell's atoms moved by up to 0.02 Å, which gained 0.10 eV, and the defect's structures were given the same moves beforehand. The valence-band top and the gap of 5.45 eV are HSE06's by our DFT code for the crystal's own cell, whose atoms were relaxed likewise, but on a k-mesh and with its symmetry kept. That widened the gap by 0.07 eV.", "At each structure's end our DFT code searched for a lower electronic state, with the net spin free. The atoms were held in that search, so it can miss a state that is lower only once they have moved. For the states that count it found none more than 0.03 eV lower.", "At a charge of −4 the defect was also relaxed from the structure and spin that it has in DD-RSH-CAM, which gave no clearly lower state that it holds tightly. At a charge of 0 the defect was also relaxed from the structure and spin that it has in DD-RSH-CAM, which gave no clearly lower state that it holds tightly.", "As the Fermi level rises through the gap, the defect's charge goes from +4 to +3, then +2, then +1, then 0, then −1. (+4/+3) lies 0.67 eV above the valence-band top and 4.78 eV below the conduction-band bottom. (+3/+2) lies 2.15 eV above the valence-band top and 3.30 eV below the conduction-band bottom. (+2/+1) lies 3.74 eV above the valence-band top and 1.71 eV below the conduction-band bottom. (+1/0) lies 5.00 eV above the valence-band top and 0.45 eV below the conduction-band bottom. (0/−1) lies 5.12 eV above the valence-band top and 0.33 eV below the conduction-band bottom.", "Counting from the valence-band top, the study from r²SCAN's energies, in HSE06's gap of 5.38 eV on r²SCAN's structure, has (+5/+4) at 0.35 eV; (+4/+3) at 0.96 eV; (+3/+2) at 2.34 eV; (+2/+1) at 3.47 eV; (+1/0) at 4.81 eV; (0/−1) at 4.91 eV; (−1/−3) at 5.31 eV.", "At a charge of +4, with two unpaired electrons and 88% of the atoms' spin on one Cr, it has 5 O at 1.79 to 1.94 Å. At a charge of +3, with three unpaired electrons and 86% of the atoms' spin on one Cr, it has 5 O at 1.90 to 2.02 Å. At a charge of +2, with four unpaired electrons and 84% of the atoms' spin on one Cr, it has 4 O at 1.93 to 1.96 Å. At a charge of +1, with three unpaired electrons and 86% of the atoms' spin on one Cr, it has 4 O at 1.97 Å. At a charge of 0, with two unpaired electrons and 73% of the atoms' spin on one Cr, it has 4 O at 1.99 Å.", "At a charge of −4 it can rearrange, but the best such structure that was found misses being stable by 0.80 eV where it comes nearest: it has 4 O at 1.99 to 2.08 Å.", "The defect's own relaxation in HSE06 gained 0.12 eV at +6, 0.09 eV at +5, 0.05 eV at +4, 0.02 eV at +3, 0.02 eV at +2, 0.01 eV at +1, 0.12 eV at 0, 0.01 eV at −1, 0.08 eV at −2, 0.04 eV at −3 and 0.04 eV at −4.", "At a charge of +3 the defect can capture an electron from the conduction-band bottom, which frees 3.30 eV. The atoms then move, by 2.9 amu^½ Å in mass-weighted distance, and give 1.55 eV to phonons, so the emission peaks at 1.74 eV. Of that relaxation, 0.30 eV is the correction for the cell's size, mostly for the ions' polarisation beyond it. The motion and its forces are only those within the cell. By the forces that set off that motion, the phonons' mean energy is 57 meV, and so the Huang–Rhys factor is 28. That makes the band 0.70 eV wide at half its height in the cold, and 0.78 eV at 300 K. The two states' parabolas cross 0.49 eV up, which is the classical barrier to capture without light. Any error in HSE06's gap passes into these energies. Stiff modes rule the phonons' mean energy, so the Huang–Rhys factor is a lower bound. This isn't the light of a transition within Cr's own d or f shells, which wasn't calculated. This hybrid's light, as it's calculated here, wasn't checked against measurement.", "Where Cr has a partly filled d or f shell, its levels are less sure, since its starting structures and spins come from semilocal functionals, and a hybrid too can misplace such a shell.", "The charge 0 is stable by only 0.06 eV, which is within this method's error, so it may not be stable at all. HSE06 often makes so wide a gap too narrow, by a few tenths of an eV or, in the widest, by over 2 eV, so levels may lie further from one edge or both than is given, and one just inside the true gap may be missed."], "on DD-RSH-CAM": ["Our DFT code then relaxed the perfect cell and 14 of the defect's structures in DD-RSH-CAM, on the same lattice. The perfect cell's atoms moved by up to 0.06 Å, which gained 0.20 eV, and the defect's structures were given the same moves beforehand. The valence-band top and the gap of 6.53 eV are DD-RSH-CAM's by our DFT code for the crystal's own cell, whose atoms were relaxed likewise, but on a k-mesh and with its symmetry kept. That widened the gap by 0.14 eV. DD-RSH-CAM's share of exact exchange falls from 100% at short range to 21% at long range, which is the inverse of the crystal's electronic permittivity, and is half way between at 0.3 Å. Where a band edge is made of d levels whose shell isn't full, DD-RSH-CAM's gap can be far too wide: by 1 to 3 eV in the monoxides from MnO to NiO (Liu et al., 2020, J. Phys.: Condens. Matter 32, 015502). In our tests it is 0.7 eV too wide in TiO₂, whose shell is empty, and in LiCoO₂, whose cobalt has no moment, it is 6.5 eV where HSE06 gives 4.2.", "At each structure's end our DFT code searched for a lower electronic state, with the net spin free. The atoms were held in that search, so it can miss a state that is lower only once they have moved. At a charge of −1 the state that counts is that search's, with one unpaired electron, and lies 0.20 eV below the state with three unpaired electrons from which the search began, which is part of its gain on relaxing. At a charge of −4 the state that counts is that search's, with opposed moments and no net spin, and lies 0.95 eV below the state with no net spin from which the search began, which is part of its gain on relaxing.", "At a charge of 0 the defect was also relaxed from the structure and spin that it has in HSE06, which gave no clearly lower state that it holds tightly.", "As the Fermi level rises through the gap, the defect's charge goes from +4 to +3, then +2, then +1, then 0, then −1, then −3. (+4/+3) lies 0.76 eV above the valence-band top and 5.77 eV below the conduction-band bottom. (+3/+2) lies 2.74 eV above the valence-band top and 3.79 eV below the conduction-band bottom. (+2/+1) lies 4.80 eV above the valence-band top and 1.72 eV below the conduction-band bottom. (+1/0) lies 5.60 eV above the valence-band top and 0.93 eV below the conduction-band bottom. (0/−1) lies 6.09 eV above the valence-band top and 0.44 eV below the conduction-band bottom. (−1/−3) lies 6.52 eV above the valence-band top and 0.00 eV below the conduction-band bottom. It takes more than one electron at once, but there the charge −2 lies 0.02 eV higher, so near that a negative U isn't shown.", "Counting from the valence-band top, the study from r²SCAN's energies, in HSE06's gap of 5.4 eV, has (+5/+4) at 0.35 eV; (+4/+3) at 0.96 eV; (+3/+2) at 2.34 eV; (+2/+1) at 3.47 eV; (+1/0) at 4.81 eV; (0/−1) at 4.91 eV; (−1/−3) at 5.31 eV. That puts (+5/+4) 5.03 eV, (+4/+3) 4.42 eV, (+3/+2) 3.04 eV, (+2/+1) 1.90 eV, (+1/0) 0.57 eV, (0/−1) 0.47 eV and (−1/−3) 0.07 eV below HSE06's conduction-band bottom.", "At a charge of +4, with two unpaired electrons and 90% of the atoms' spin on one Cr, it has 5 O at 1.78 to 1.97 Å. At a charge of +3, with three unpaired electrons and 89% of the atoms' spin on one Cr, it has 5 O at 1.89 to 2.02 Å. At a charge of +2, with four unpaired electrons and 86% of the atoms' spin on one Cr, it has 4 O at 1.95 Å. At a charge of +1, with three unpaired electrons and 85% of the atoms' spin on one Cr, it has 4 O at 1.97 Å. At a charge of 0, with two unpaired electrons and 70% of the atoms' spin on one Cr, it has 4 O at 1.97 Å.", "At a charge of −4 it can rearrange, but the best such structure that was found misses being stable by 0.09 eV where it comes nearest: it has 4 O at 1.94 to 2.30 Å.", "The defect's own relaxation in DD-RSH-CAM gained 0.41 eV at +6, 0.32 eV at +5, 0.18 eV at +4, 0.09 eV at +3, 0.08 eV at +2, 0.06 eV at +1, 0.51 eV at 0, 0.52 eV at −1, 0.39 eV at −2, 0.45 eV at −3 and 1.06 eV at −4.", "At a charge of +3 the defect can capture an electron from the conduction-band bottom, which frees 3.79 eV. The atoms then move, by 3.0 amu^½ Å in mass-weighted distance, and give 1.71 eV to phonons, so the emission peaks at 2.08 eV. Of that relaxation, 0.31 eV is the correction for the cell's size, mostly for the ions' polarisation beyond it. The motion and its forces are only those within the cell. By the forces that set off that motion, the phonons' mean energy is 61 meV, and so the Huang–Rhys factor is 28. That makes the band 0.76 eV wide at half its height in the cold, and 0.83 eV at 300 K. The two states' parabolas cross 0.63 eV up, which is the classical barrier to capture without light. Any error in DD-RSH-CAM's gap passes into these energies. Stiff modes rule the phonons' mean energy, so the Huang–Rhys factor is a lower bound. This isn't the light of a transition within Cr's own d or f shells, which wasn't calculated. This hybrid's light, as it's calculated here, wasn't checked against measurement.", "Where Cr has a partly filled d or f shell, its levels are less sure, since its starting structures and spins come from semilocal functionals, and a hybrid too can misplace such a shell. That near the conduction-band bottom, and at so high a charge, (−1/−3) may not lie in the gap at all, given the error of the correction for the cell's size.", "In the study in r²SCAN, the last electron at a charge of −3 is bound hardly more deeply, if at all, than one that traps itself in the perfect crystal, which gains 0.17 eV with its self-interaction avoided. So it may belong or pass to the host, and that charge may not be stable."]}, "run_times": ["HSE06 single point, with a search for lower states, in our DFT code, 2 runs (72 to 73 atoms): 518 to 651 s each on 8 vCPUs (AMD EPYC).", "HSE06 relaxation, with a search for lower states, in our DFT code, 16 runs (72 to 73 atoms): 307 to 6,517 s each on 8 vCPUs (AMD EPYC, Intel Xeon).", "HSE06 band edges of the host in our DFT code (12 atoms): 26 s on 16 vCPUs (AMD EPYC).", "HSE06 relaxation of the host's own cell in our DFT code (12 atoms): 180 s on 8 vCPUs (Intel Xeon).", "HSE06 band edges of the host in our DFT code (12 atoms): 40 s on 8 vCPUs (AMD EPYC).", "DD-RSH-CAM single point, with a search for lower states, in our DFT code, 2 runs (72 to 73 atoms): 738 to 1,790 s each on 8 vCPUs (AMD EPYC, Intel Xeon).", "DD-RSH-CAM relaxation, with a search for lower states, in our DFT code, 15 runs (72 to 73 atoms): 609 to 21,796 s each on 8 vCPUs (AMD EPYC, Intel Xeon).", "DD-RSH-CAM band edges of the host in our DFT code (12 atoms): 32 s on 16 vCPUs (AMD EPYC).", "DD-RSH-CAM relaxation of the host's own cell in our DFT code (12 atoms): 278 s on 8 vCPUs (Intel Xeon).", "DD-RSH-CAM band edges of the host in our DFT code (12 atoms): 132 s on 8 vCPUs (AMD EPYC).", "HSE06 single point of a reference in our DFT code (2 atoms): 29 s on 8 vCPUs (AMD EPYC).", "r²SCAN single point, with a search for lower states, in our DFT code, 9 runs (72 to 73 atoms): 38 to 421 s each on 8 vCPUs (AMD EPYC, Intel Xeon).", "r²SCAN single point of a reference in our DFT code (2 atoms): 8 s on 8 vCPUs (AMD EPYC)."]}